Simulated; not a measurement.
{"formula": "MgHfNiRh", "space_group": "F-43m", "property": "Bader charges", "method": {"name": "r²SCAN, with Bader's analysis of the density", "program": "our DFT code", "known_error": "In our tests on over 100 crystals, our DFT code's and VASP's mean charges of an element differed by 0.01 e in the median, and by about 0.3 e at most, in perchlorates, where our DFT code's match a calculation with all the electrons."}, "notes": ["A Bader charge is not an oxidation state: in a salt it's usually smaller, and in an alloy it also counts how the atoms share the space.", "Our own script averages the atoms' charges, and gives any maximum of the density on a bond between two like atoms of a non-metal or metalloid to those atoms.", "Electrons between the atoms, as in an electride, count as an atom's unless the density has a maximum there.", "The values leave out spin–orbit coupling."], "structure": {"cell": {"a": 6.265}, "sites": [["Mg", "4a", 0, 0, 0], ["Hf", "4b", 0.5, 0.5, 0.5], ["Ni", "4c", 0.25, 0.25, 0.25], ["Rh", "4d", 0.75, 0.75, 0.75]], "relaxed_in": "r²SCAN", "starting_structure": "a calculated one from the Alexandria database"}, "values": {"mean_charges_e": {"Mg": 1.58, "Hf": 1.55, "Ni": -1.15, "Rh": -1.98}, "mean_basin_volumes_Å3": {"Mg": 5.2, "Hf": 13.7, "Ni": 18.2, "Rh": 24.4}}, "ground_state": {"method": "r²SCAN", "program": "our DFT code", "energy_above_hull_meV_per_atom": 68, "magnetic_order": "none"}, "run_times": {"this_property": ["Our DFT code, r²SCAN single point with Bader charges (4 atoms, 3,456 k-points): 14 s on 4 vCPUs (AMD EPYC)."]}}